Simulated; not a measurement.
{"formula": "TaMnRuIr", "space_group": "F-43m", "property": "magnetic ground state among collinear orders", "method": {"name": "r²SCAN", "program": "dft", "known_error": "On metals of V to Ni other than oxides and halides in our tests, it told rightly whether a magnet has a net moment or is an antiferromagnet in 82 of 96, made strong magnets' net moments 14% too large on average, and gave moments to 13 of 22 that have no magnetic order. Its competing phases and elements may have used any of our builds. Put on one zero, their energies agreed within 0.13 meV per atom in nine of ten, but about one magnetic run in fifty ended in another state."}, "notes": ["The moments are spins alone, and a site's is that within a sphere whose radius is about 0.4 of its atom's shortest bond.", "The values with spin–orbit coupling rest on a further run, with no atom moved and the spins started along c. All the others leave it out.", "Moments that are too large can reverse the polarisation's sign, as they do in iron.", "In our tests r²SCAN made most magnetic metals' net moments too large, a few by over half. A weak moment can be several times too large, and even a large one may not be real."], "caution": "Some of these results are doubtful; see the notes after them.", "values": {"magnetic_order": "ferromagnetic", "kind_of_order_is_decided_in_this_method": true, "net_moment_μB_per_formula_unit": 4.89, "magnetisation_T": 0.95, "site_moments_μB": {"Mn": 3.97, "Ru": 0.52, "Ir": 0.36}, "spin_polarisation_at_fermi_level_percent": -20, "with_spin_orbit": {"sizes_of_spin_moments_μB": {"Mn": 3.96, "Ru": 0.53, "Ir": 0.34}, "net_spin_moment_μB_per_formula_unit": 4.88}, "without_it_on_the_same_k_points": {"sizes_of_spin_moments_μB": {"Mn": 3.97, "Ru": 0.52, "Ir": 0.36}, "net_spin_moment_μB_per_formula_unit": 4.89}, "list_of_orders": [{"order": "parallel spins", "energy_meV_per_magnetic_atom": 0}, {"order": "spins opposed in 1/4 of the Mn–Mn pairs at 4.39 Å and half at 6.21 Å", "energy_meV_per_magnetic_atom": 48}, {"order": "spins opposed in half of the Mn–Mn pairs at 4.39 Å and all at 6.21 Å", "energy_meV_per_magnetic_atom": 68}, {"order": "spins opposed in 2/3 of the Mn–Mn pairs at 4.39 Å and 1/3 at 6.21 Å", "energy_meV_per_magnetic_atom": 82}]}, "structure": {"cell": {"a": 6.214}, "sites": [["Ta", "4a", 0, 0, 0], ["Mn", "4b", 0.5, 0.5, 0.5], ["Ru", "4c", 0.25, 0.25, 0.25], ["Ir", "4d", 0.75, 0.75, 0.75]], "relaxed_in": "r²SCAN", "starting_structure": "a calculated one from the Alexandria database"}, "ground_state": {"method": "r²SCAN", "program": "dft", "energy_above_hull_meV_per_atom": 0}, "notes_on_the_results": {"notes": ["By their coarse meshes of k-points, the list's energies can be several meV off.", "The polarisation is averaged over about 0.1 eV, and is negative since it favours the minority spin.", "This is the lowest state found from six collinear starts. The list's distances and energies, per Mn, are from rougher runs with fewer k-points, on the structure relaxed from parallel spins. With the two compared states relaxed and with the full k-points, the best other state of short period (spins opposed in half of the pairs at 4.39 Å and all at 6.21 Å) lies 69 meV per Mn higher. An order that turns over less often, as with two layers up and two down, or unevenly, as with one spin in four, lies closer to parallel spins, at +48 meV per Mn in the rougher runs, but isn't counted as the best other state. The list leaves out further states, from +88 up."]}}